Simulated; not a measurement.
{"step": "Zn(C2H5)* → Zn* + C2H5*", "face": "W(110)", "about": "Part of a network of reactions for the thermal atomic layer deposition of W on itself. The slab was cut from the crystal at rev-vdW-DF2's lattice (a = 3.172 Å), and is 6.7 Å thick, with its lowest 50% of atoms held. In rev-vdW-DF2's tests of this slab with Cl, CO and an adatom, a finer k-mesh than the energies' moved an energy of adsorption by up to 0.04 eV (2.1%), a wider cell (where the site was the same) by 0.010 eV (0.5%), and more held layers by 0.02 eV (0.8%), where the percentages are of those energies' mean size.", "method": "Plane-wave PAW DFT in our DFT code. rev-vdW-DF2 made the structures and vibrations, from starts that learned potentials proposed, and r²SCAN+rVV10, optB88-vdW and RPBE are single points on those structures. optB88-vdW is close kin to rev-vdW-DF2, so their agreement shows little, and RPBE has no dispersion, so it binds large fragments too weakly. A star marks what is adsorbed. Each fragment is alone in its cell on a clean face, where a film that grows is crowded and rough. Energies are electronic, with no zero-point energy unless they say so. The slab is W64, with its lowest 32 atoms held, in a cell of 1.14 nm² by 25 Å, with a dipole correction. Its k-mesh is 3×3 for structures and 3×3 for energies, which are extrapolated from a Gaussian smearing of 0.2 eV. Each energy had a search for lower electronic states. rev-vdW-DF2's also tested for a magnet, and the other methods have spin only where it found one. Wavenumbers are with the slab held still, so by the reduced mass the stretch of a bond to one of its atoms is too low, by up to about half where that atom is much the lighter. Reactants and products are each at their lowest found, and apart, from runs that aren't among those timed here. Atoms count as bonded within 1.22 times the sum of their covalent radii plus 0.1 Å, and hollows of different stacking aren't told apart.", "search": "The learned potential PET-MAD began 18 scans and 40 guesses with the bonds half made, and refined the lowest, which it also tried at 24 other places. Another learned potential climbed from 32 copies of the lowest tops. DFT tried 3 of the lowest paths, and a lower one may exist. Moves between sites and conformers are taken to be faster than the step. One calculator jumped between all these structures, which is the likely cause of any warning on its trajectory's energy.", "known_errors": ["Against 15 barriers of small molecules on Ru, Rh, Ir and NiAl, derived from measurements (three are those of functionals that match molecular beams, one of them RPBE), the mean absolute error was 0.41 eV (46% of the mean size) in rev-vdW-DF2, 0.50 (55%) in r²SCAN+rVV10, 0.35 (39%) in optB88-vdW and 0.16 (18%) in RPBE. On average rev-vdW-DF2 put the 7 from the gas 0.56 eV (77%) too low, the 5 splittings on the surface 0.29 eV (31%) too low and the 3 recombinations 0.28 eV (22%) too high. In rev-vdW-DF2, 29 differences between them of over 0.2 eV (0.87 on average) were 58% off, and 86% had the right sign. So rev-vdW-DF2 missed our pass mark (0.2 eV and 25%, with differences under 50% off and 85% right in sign). RPBE met it. Trends between faces are barely tested. No measured case had a halogen, a precursor or a large ligand, or was on Mo or a silicide.", "In all 26 whole reactions that were checked against tabulated enthalpies (of metal halides, carbonyls and RuO₄), all four methods put the way from the gaseous precursor to the film too far uphill, by a mean 1.6 to 1.9 eV a molecule (47% to 57% of the mean size). Their spread doesn't show this error, and how it's shared among the steps is unknown.", "A random 162 steps were searched again on PET-MAD alone, about three times as hard and from another seed. In rev-vdW-DF2 its top was over 0.1 eV lower (about 14% of a typical barrier) in 24, and that much higher in 11. Only 10 of the lower ones were converged saddles that lead to the products, and those were at most 0.5 eV lower.", "As a test of the program alone, VASP made r²SCAN+rVV10 single points on the same structures for 1099 steps of smaller fragments without spin. Its barriers differed from our DFT code's by a mean 0.004 eV (0.6% of their mean size), and by at most 0.03."], "outcome": "The top is a saddle that was converged on DFT's forces, with a negative curvature along its mode. DFT relaxations from its two sides gave the structures before and after it. Those could stop at 0.05 eV/Å, so either may be a shelf and no true minimum.", "top_above_the_reactants_eV": {"rev-vdW-DF2": 0.22, "r²SCAN+rVV10": 0.13, "optB88-vdW": 0.28, "RPBE": 0.64, "range": "0.51 eV, 161% of their mean size (0.15 eV without RPBE)"}, "reaction_energy_eV": {"rev-vdW-DF2": -0.72, "r²SCAN+rVV10": -0.85, "optB88-vdW": -0.55, "RPBE": -0.17, "range": "0.68 eV, 119% of their mean size (0.30 eV without RPBE)", "signs": "agree"}, "rates": {"about": "By transition-state theory, at kT/h over the highest in free energy of the top and the two sides, with no tunnelling, diffusion or count of equivalent paths. Where two fragments meet, a constant is per site, and is to be multiplied by both coverages. The adsorbate's atoms vibrate harmonically on a rigid slab, with imaginary modes and those under 50 cm⁻¹ raised to that, which understates the entropy of what is loosely bound.", "°C": [200, 300, 400], "forward": {"rev-vdW-DF2_zero_point_change_to_the_top_eV": -0.05, "rev-vdW-DF2_prefactor_over_the_top_at_300_°C_per_s": "3.1e+11", "log10_rate_constant_per_s": {"rev-vdW-DF2": [9.6, 10.0, 10.2], "r²SCAN+rVV10": [10.6, 10.8, 10.9], "optB88-vdW": [9.0, 9.4, 9.7], "RPBE": [5.2, 6.3, 7.1], "range": [5.4, 4.5, 3.8], "range_without_RPBE": [1.6, 1.4, 1.2]}}, "backward": {"rev-vdW-DF2_zero_point_change_to_the_top_eV": 0.01, "rev-vdW-DF2_prefactor_over_the_top_at_300_°C_per_s": "1.8e+13", "log10_rate_constant_per_s": {"rev-vdW-DF2": [3.1, 4.9, 6.2], "r²SCAN+rVV10": [2.6, 4.5, 5.9], "optB88-vdW": [4.2, 5.9, 7.0], "RPBE": [4.5, 6.1, 7.2], "range": [1.9, 1.6, 1.3], "range_without_RPBE": [1.6, 1.4, 1.1]}}}, "in_rev-vdW-DF2": {"apart": {"Zn(C2H5)*": "Zn to 3 W", "Zn*": "Zn to 4 W", "C2H5*": "C to 3 W; H to 1 W (×3); C to 1 W"}, "along_the_path": {"before": {"eV_against_the_top_on_the_structures_mesh": -0.06, "parting_Zn1–C2_Å": 2.19, "bonded": "Zn to 4 W; C to 1 W"}, "top": {"eV_against_the_top_on_the_structures_mesh": 0.0, "parting_Zn1–C2_Å": 2.23, "bonded": "Zn to 4 W; C to 1 W"}, "after": {"eV_against_the_top_on_the_structures_mesh": -0.44, "parting_Zn1–C2_Å": 3.19, "bonded": "Zn to 3 W; C to 2 W; H to 1 W"}}, "at_the_top": {"bonds_to_the_slab_Å": {"Zn1–W(s)": [2.52, 2.59, 2.94, 3.04], "C2–W(s)": [2.41]}, "own_bonds_Å": {"Zn1–C2": 2.23, "C2–H3": 1.14, "C2–H4": 1.11, "C2–C5": 1.53, "C5–H6": 1.1, "C5–H7": 1.1, "C5–H8": 1.1}, "bader_charge_e": -0.33, "bader_charges_e": {"Zn1": 0.11, "C2": -0.37, "H3": -0.05, "H4": -0.01, "C5": 0.02, "H6": -0.01, "H7": -0.0, "H8": -0.02}, "work_function_eV": {"clean": 5.02, "with_it": 4.51}, "d_band_centre_of_the_bonded_atoms_when_clean_eV": 0.0, "largest_move_of_a_slab_atom_Å": 0.13, "wavenumbers_cm-1": "46i 44 68 122 130 180 187 246 345 478 853 944 975 1149 1183 1347 1352 1415 1431 2597 2788 2881 2942 2974", "structure_Å": "Zn1 0.00 0.00 2.00; C2 -1.59 -1.50 2.45; H3 -1.42 -0.68 3.22; H4 -2.70 -1.40 2.39; C5 -1.21 -2.82 3.15; H6 -0.12 -2.97 3.15; H7 -1.57 -2.85 4.19; H8 -1.65 -3.68 2.61; W(s) 1.72 -1.34 0.03; W(s) 0.85 1.30 0.01; W(s) -1.06 -1.42 0.10; W(s) -1.92 1.26 0.00"}}, "run_times": ["a search for a fragment's poses with the learned potential PET-MAD (72 atoms): 353 s on 16 vCPUs (AMD EPYC).", "a search for a step's saddles with the learned potential PET-MAD (72 atoms): 617 s on 16 vCPUs (AMD EPYC).", "rev-vdW-DF2 search for a saddle and its ends in our DFT code, with the learned potential PET-MAD choosing the steps (72 atoms): 1,942 s on 16 vCPUs (AMD EPYC).", "rev-vdW-DF2 relaxation of a slab in our DFT code (64 atoms): 78 s on 16 vCPUs (Intel Xeon).", "rev-vdW-DF2 single point on a slab in our DFT code, with a search for lower electronic states, 3 runs (64 to 72 atoms): 122 to 366 s each on 16 vCPUs (AMD EPYC, Intel Xeon).", "r²SCAN+rVV10 single point on a slab in our DFT code, with a search for lower electronic states, 2 runs (64 to 72 atoms): 151 to 257 s each on 16 vCPUs (AMD EPYC, Intel Xeon).", "optB88-vdW single point on a slab in our DFT code, with a search for lower electronic states, 2 runs (64 to 72 atoms): 45 to 175 s each on 16 vCPUs (AMD EPYC, Intel Xeon).", "RPBE single point on a slab in our DFT code, with a search for lower electronic states, 2 runs (64 to 72 atoms): 29 to 141 s each on 16 vCPUs (AMD EPYC, Intel Xeon).", "searches for saddles and their ends with a learned potential, and not DFT (72 atoms): 26 s on one shared H100.", "rev-vdW-DF2 force constants of an adsorbate by finite differences in our DFT code, 2 runs (72 atoms): 650 to 2,814 s each on 16 vCPUs (AMD EPYC, Intel Xeon)."]}